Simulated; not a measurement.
{"formula": "Ce(BH4)3", "space_group": "Fm-3c", "property": "refractive index and optical absorption", "method": {"name": "r²SCAN by independent particles, moved to HSE06's gap, without excitons, local fields, phonons or spin–orbit coupling", "program": "dft", "known_error": "We have no test on magnets, and in our tests on 54 other crystals with direct gaps over 1.2 eV, it missed the refractive index measured below the gap by 3% on average."}, "notes": ["Spin–orbit coupling, which is left out, splits a partly filled f shell, and may change the gap and this spectrum markedly.", "The onsets share the error of HSE06's gap. We have no test on such magnets, and in our tests on 44 magnetic insulators of 3d metals HSE06 missed the measured gap by 0.7 eV on average.", "The remaining notes are on the crystal's structure and ground state.", "r²SCAN leaves the 4f electron of trivalent Ce at the Fermi level, which can make an insulator a metal. A partly filled 4f shell has several states in r²SCAN, and a calculation can end in one that is up to 0.1 eV per atom above the lowest.", "r²SCAN can choose the wrong magnetic order, or give one to a crystal that really has none."], "caution": "Some of these results are doubtful; see the notes after them.", "structure": {"cell": {"a": 11.538}, "sites": [["Ce", "8b", 0, 0, 0], ["B", "24c", 0.25, 0, 0], ["H", "96i", 0, 0.0883, 0.191]], "relaxed_in": "r²SCAN", "starting_structure": "a calculated one from the Open Quantum Materials Database"}, "values": {"refractive_index_at_long_wavelengths": 1.5, "electronic_permittivity": 2.25, "refractive_index_at_589_nm": 1.51, "abbe_number": 52, "onset_of_direct_absorption_at_1_per_μm_eV": 4.29, "onset_of_direct_absorption_at_10_per_μm_eV": 7.56, "direct_absorption_at_589_nm_per_μm": 0, "efficiency_of_an_ideal_solar_cell_0.5_μm_thick_by_direct_absorption_percent": 0.0}, "ground_state": {"method": "r²SCAN", "program": "dft", "energy_above_hull_meV_per_atom": 0, "magnetic_order": "ferromagnetic", "kind_of_order_is_decided_in_this_method": false}, "notes_on_the_results": {"notes": ["Every transition is moved up by 3.32 eV, which makes the least direct gap 4.26 eV, as in HSE06. That is also its band gap.", "The transition across r²SCAN's least direct gap, at X, is forbidden or nearly so: its Kane energy 2|p|²/m is under 0.01 eV. No transition at that point up to 3.0 eV higher has a mean Kane energy of 1 eV.", "The polarisations' onsets lie close together: their spread, from where one reaches 1 per μm to where all do, is 0.01 eV.", "Up to 11 eV, the mean ε₂, smoothed by 0.1 eV, has peaks of 0.14 at 5.8 eV, 0.52 at 7.7 eV and 2.8 at 10.5 eV.", "The shift exceeds the gap that it corrects, so the strength of the absorption near the edge is uncertain. Where that absorption is strong, the index is uncertain too, even at long wavelengths. In a magnet one shift for all transitions is crude, and those within an ion's own shell, which colour many such crystals, are missing. Its magnetic order, with its orbitals, has less symmetry than the given structure, and so adds to any difference between polarisations. Domains, or warmth, would average that part out. r²SCAN misplaces the f levels of Ce, so the transitions from or to them are unreliable.", "The order of its spins splits polarisations that the given structure makes alike, so the spread of the onsets is unsure, and the birefringence may owe something to that order.", "The remaining notes are on the crystal's structure and ground state.", "The magnetic order is undecided, since the lowest states are too close to rank with confidence.", "A distortion to a lower symmetry shifts atoms by up to 0.01 Å, which is averaged out in the structure that is given.", "Beside the open 4f shell of trivalent Ce, the gap in r²SCAN usually opens at the 4f levels, and one of this size was typically a third of HSE06's in our tests."]}, "run_times": {"this_property": ["HSE06 single point with band energies (32 atoms, 3×3×3 k-mesh, bands at 6 k-points, spin-polarised): 5.5 min on 16 vCPUs (Intel Xeon).", "r²SCAN single point with independent-particle optics, 2 runs (32 atoms, 5×5×5 k-mesh, spin-polarised): 31 s (1 k-point for the optics, 64 empty bands) and 3.7 min (111 empty bands, k·p interpolation between the k-points) on 16 vCPUs (Intel Xeon).", "Together these used 2.6 vCPU-hours."]}}